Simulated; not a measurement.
{"formula": "Lu4Ir7Ge6", "space_group": "Im-3m", "property": "plasma frequency and Fermi velocity", "method": {"name": "r²SCAN", "program": "The DFT code and BoltzTraP2 26.3.1", "known_error": "In our tests on 28 metals, its plasma frequencies missed the measured ones by 13% in the median and were mostly too high, most of all in the magnets Fe and FeSn, at 1.7 and 2.6 times the measured."}, "notes": ["BoltzTraP2 interpolated the bands from 35 irreducible k-points. The sums over the Fermi surface are at 300 K, without spin–orbit coupling. The plasma frequency is Drude's, unscreened. All electrons are taken to have one mean free path λ, which isn't calculated. Correlations that make electrons heavier are left out."], "values": {"plasma_frequency_eV": 2.67, "rms_fermi_velocity_1e5_m_per_s": 3.9, "resistivity_times_mean_free_path_1e-16_ohm_m2": 28.9}, "structure": {"cell": {"a": 8.272}, "sites": [["Lu", "8c", 0.25, 0.25, 0.25], ["Ir", "2a", 0, 0, 0], ["Ir", "12d", 0.25, 0, 0.5], ["Ge", "12e", 0.3166, 0, 0]], "relaxed_in": "r²SCAN", "starting_structure": "a calculated one from the Open Quantum Materials Database"}, "ground_state": {"method": "r²SCAN", "program": "dft", "energy_above_hull_meV_per_atom": 0, "magnetic_order": "none"}, "notes_on_the_results": {"notes": ["On their own k-mesh, these sums have 0.30 states per eV and atom at the Fermi level."]}, "run_times": {"this_property": ["r²SCAN single point with band energies (17 atoms, 6×6×6 k-mesh, bands at 20 k-points): 22 s on 4 vCPUs (AMD EPYC).", "r²SCAN single point with band energies, 2 runs (17 atoms, 6×6×6 k-mesh): 10 s (bands at 35 k-points) and 58 s (bands at 320 k-points) on 16 vCPUs (AMD EPYC).", "BoltzTraP2, band interpolation and Boltzmann transport, 2 runs (17 atoms, 4 bands): 3 s (20 irreducible k-points) and 3 s (35 irreducible k-points) on 4 vCPUs (AMD EPYC).", "Together these used 20 vCPU-minutes."]}}